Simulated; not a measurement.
{"formula": "Tl3Cu3Ta2S8", "space_group": "C2", "property": "point defect", "of": {"defect": "Ta on Cu's site", "site": ["Cu", "4c", 0.1263, 0.2452, 0.6808]}, "method": {"name": "r²SCAN+rVV10 supercell at one k-point, searched from several starting structures in PBEsol, corrected for its size, and set against HSE06's band edges", "program": "VASP 6.6.1, with our DFT code for the band edges and the permittivity, and pydefect 0.10.1 for the correction"}, "notes": ["Charges from +4 to −4 were calculated, in a supercell of 64 atoms whose images lie 11.7 Å apart. There, at one mean-value k-point, away from Γ, VASP relaxed 39 defect structures with PBEsol, and then, with r²SCAN+rVV10, the best at each charge that the defect held. A relaxation stops, often at its first step in the second functional, once it is predicted to gain under 4 meV more in the first or 8 meV in the second, and that gain is counted. One that runs out of steps may have up to 50 meV left. The size correction (after Kumagai and Oba) uses a static permittivity of 13.4 to 18.8 by axis. Of two sites it is on the one that is lowest at a charge of +4, by 0.05 eV in PBEsol. Its other charges were started only there, and on another site its levels may differ.", "The remaining notes are on the crystal's structure and ground state.", "r²SCAN+rVV10 puts Cu's and Ag's filled d levels too high, so such a compound's gap is typically 0.6 to 1.1 eV too narrow, and can close.", "With spin–orbit coupling a gap in r²SCAN+rVV10 is usually too narrow, so it needn't be nearer the real one than the gap without."], "caution": "Some of these results are doubtful; see the notes after them.", "values": {"host_band_gap_eV": 2.62, "stable_charges": [3, 2, 1, 0, -1], "transition_levels": [{"charges": "+3/+2", "above_valence_band_eV": 0.01, "below_conduction_band_eV": 2.61}, {"charges": "+2/+1", "above_valence_band_eV": 0.72, "below_conduction_band_eV": 1.9}, {"charges": "+1/0", "above_valence_band_eV": 1.44, "below_conduction_band_eV": 1.18}, {"charges": "0/-1", "above_valence_band_eV": 2.36, "below_conduction_band_eV": 0.26}], "formation_energy_with_fermi_level_at_valence_band_top_eV": {"+3": 1.08, "+2": 1.09, "+1": 1.81, "0": 3.25, "-1": 5.6, "-2": 8.27, "-3": 11.15, "-4": 14.23}, "formation_energy_with_fermi_level_in_mid_gap_eV": 3.12, "growth_for_these_energies": {"favours_the_defect": "most", "chemical_potentials_from_elements_at_0_K_eV": {"Ta": -2.16, "Cu": 0.0}, "in_equilibrium_with": ["elemental Cu", "solid Tl₃TaS₄ from the Materials Project", "solid Tl₂Ta₃S₆ (structure by analogy)"]}, "opposite_growth": {"chemical_potentials_from_elements_at_0_K_eV": {"Ta": -3.98, "Cu": -0.45}, "in_equilibrium_with": ["solid Tl₃TaS₄ from the Materials Project", "solid TlCu₂S₃ from Alexandria"], "adds_to_formation_energy_eV": 1.37}, "unpaired_electrons": {"+3": 1, "+2": null, "+1": 1, "0": 0, "-1": 1}, "capture_of_a_carrier": {"charge_before": 0, "captures": "hole", "zero_phonon_line_eV": 1.44, "relaxation_energy_eV": 0.24, "mean_phonon_energy_meV": 23, "huang_rhys_factor": 10.7, "classical_barrier_to_nonradiative_capture_eV": 1.48, "emission_peak_if_radiative_eV": 1.2, "emission_width_at_300_K_eV": 0.27}}, "structure": {"cell": {"a": 19.234, "b": 5.514, "c": 7.237, "beta": 96.31}, "sites": [["Tl", "2a", 0, 0, 0], ["Tl", "4c", 0.1785, 0.5091, 0.2071], ["Cu", "2b", 0, 0.747, 0.5], ["Cu", "4c", 0.1263, 0.2452, 0.6808], ["Ta", "4c", 0.1317, 0.7449, 0.6911], ["S", "4c", 0.0383, 0.5094, 0.7564], ["S", "4c", 0.0945, 0.9798, 0.436], ["S", "4c", 0.1663, 1.0016, 0.9319], ["S", "4c", 0.2191, 0.4918, 0.6293]], "relaxed_in": "r²SCAN+rVV10", "starting_structure": "a calculated one from the Materials Project"}, "ground_state": {"method": "r²SCAN+rVV10", "program": "our DFT code", "energy_above_hull_meV_per_atom": 0, "magnetic_order": "none"}, "notes_on_the_results": {"notes": ["Aligned by the mean electrostatic potential, HSE06's valence-band top lies 0.49 eV below r²SCAN+rVV10's, and its conduction-band bottom 0.17 eV above r²SCAN+rVV10's, whose gap is 1.96 eV with the supercell's settings. These values leave out spin–orbit coupling, which narrows the ground state's gap by 0.22 eV. Unless it is said below, a deep level stays put while those edges move, so its depth changes by that edge's shift.", "At a charge of +3, with one unpaired electron and 76% of the atoms' spin on two Ta, it has 4 S at 2.30 to 2.35 Å and 1 Ta at 2.95 Å, where Cu had 4 S at 2.31 to 2.34 Å and 2 Ta at 2.76 Å (of which 1 Ta is now 3.01 Å away). At a charge of +2, it has 4 S at 2.33 to 2.38 Å and 2 Ta at 2.87 Å, where Cu had 4 S at 2.31 to 2.34 Å and 2 Ta at 2.76 Å. At a charge of +1, with one unpaired electron and 80% of the atoms' spin on three Ta, it has 4 S at 2.34 to 2.39 Å and 2 Ta at 2.88 Å, where Cu had 4 S at 2.31 to 2.34 Å and 2 Ta at 2.76 Å. At a charge of 0, it has 4 S at 2.34 to 2.39 Å and 2 Ta at 2.89 Å, where Cu had 4 S at 2.31 to 2.34 Å and 2 Ta at 2.76 Å. At a charge of −1, with one unpaired electron and 59% of the atoms' spin on two Ta, it has 4 S at 2.35 to 2.39 Å and 2 Ta at 2.89 to 2.92 Å, where Cu had 4 S at 2.31 to 2.34 Å and 2 Ta at 2.76 Å.", "At a charge of 0 the defect can capture a hole from the valence-band top, which frees 1.44 eV. The atoms then move, by 5.5 amu^½ Å in mass-weighted distance, and give 0.24 eV to phonons, so the emission peaks at 1.20 eV. Of that relaxation, 0.16 eV is the correction for the cell's size, mostly for the ions' polarisation beyond it. The motion and its forces are only those within the cell. By the forces that set off that motion, the phonons' mean energy is 23 meV, and so the Huang–Rhys factor is 11. That makes the band 0.17 eV wide at half its height in the cold, and 0.27 eV at 300 K. The two states' parabolas cross 1.5 eV up, which is the classical barrier to capture without light. Any error in HSE06's gap passes into these energies. Stiff modes rule the phonons' mean energy, so the Huang–Rhys factor is a lower bound. In our tests in GaN, this method's emission peaks were 0.15 to 0.9 eV too low.", "Where Ta has a partly filled d or f shell, its levels are less sure, since r²SCAN misplaces such a shell. The spin isn't settled, since with two unpaired electrons the charge of +2 lies only about 0.06 eV higher than with none. That near the valence-band top, and at so high a charge, (+3/+2) may not lie in the gap at all, given the error of the correction for the cell's size.", "With the Fermi level at the valence-band top, the formation energy is 2.20 eV at a charge of +4. By these runs that charge is never stable, and in a larger cell the defect may not keep it.", "The level (+3/+2) lies inside r²SCAN's own valence band, and would leave the gap if it moved with that edge to HSE06's. Each charge's spin was chosen at a k-point that splits degenerate levels, and in PBEsol unless another came close there, so a higher one may be the true one. Only the nearest neighbours are listed, so longer bonds may be left out. In such a compound of Tl, HSE06's gap may be too wide as well as too narrow, and the levels' depths err with it. The edges' error also passes into the formation energies of charged states, and of those with a shallow or localised carrier."], "on_the_method": {"known_error": "This sort of defect wasn't checked systematically, but donors' levels deeper than 0.1 eV were 0.4 eV from measured ones on average, and anion vacancies' 0.6 eV; formation energies were 0.5 eV off for Schottky and Frenkel pairs, nearly all in halides, and a like calculation of neutral oxygen vacancies was 0.8 eV off."}}, "run_times": {"this_property": ["Our DFT code, r²SCAN single point (16 atoms, 30 k-points): 19 s on 4 vCPUs (AMD EPYC).", "Our DFT code, r²SCAN single point (16 atoms, 135 k-points): 12 s on 16 vCPUs (AMD EPYC).", "Our DFT code, r²SCAN single point with band energies, 2 runs (16 atoms, 30 k-points): 11 s (bands at 27 k-points) and 27 s (bands at 79 k-points) on 16 vCPUs (AMD EPYC).", "Our DFT code, HSE06 single point with band energies (16 atoms, 30 k-points, bands at 2 k-points): 3.1 min on 16 vCPUs (Intel Xeon).", "Our DFT code, r²SCAN single point with band energies (16 atoms, 48 k-points, bands at 4 k-points): 36 s on 4 vCPUs (Intel Xeon).", "Our DFT code, r²SCAN DFPT Γ-point phonons, permittivity and Born charges with their ground state (16 atoms, 48 k-points, further k-points of its own for the field's response): 2.4 min on 16 vCPUs (Intel Xeon).", "Our DFT code, r²SCAN DFPT Γ-point phonons with their ground state (16 atoms, 162 k-points): 4.1 min on 16 vCPUs (Intel Xeon).", "pydefect, finite-size charge corrections, 48 runs: 2 to 4 s each on 4 vCPUs, summing to 2.4 min.", "Its runs, timed or not, include those on the perfect crystal, and any on an element, but not those behind its hull of competing phases."]}}